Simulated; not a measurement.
{"formula": "V3Cr2Al", "space_group": "P4/mmm", "property": "orbital make-up of the electronic states", "method": {"name": "r²SCAN, with Löwdin's projections of the states", "program": "our DFT code", "known_error": "In our tests on 61 crystals, our DFT code and VASP agreed within 0.05 eV on a centre and 1 point on a share nine times in ten, but another choice of orbitals often changes a share by 10 to 60% of itself, and typically moves a centre by 0.1 eV, or by 0.3 for an early metal's d and 0.7 for a metal's p."}, "notes": ["Our DFT code projects the states on free atoms' orbitals, made orthogonal by Löwdin's method, and our own script averages over energy, so counts and shares are approximate.", "A shell's centre is the mean energy of the middle 80% of its filled states, over all its element's atoms, and its marks are the means around their 10% and 90% points. Its count includes its share of the bonds, so a formally empty shell has one too.", "Energies are from the Fermi level, and states are counted down to −17 eV. A shell may have gaps between its marks, so its centre is a mean and needn't be a level. Weight in a distant band can pull a mark far out, and the centre too.", "Densities of states are of both spins, and are converged to about 5%, except beside narrow peaks and in dips. Those at the Fermi level are averaged over about 0.1 eV, so beside a steep edge they take in its tail.", "The rest of the states lies in shells that aren't named, such as most elements' outer s, or in no orbital, as between the atoms. Most metals' empty p shells aren't projected on, so their neighbours' counts and shares take in part of that weight.", "The remaining notes are on the crystal's structure and ground state.", "r²SCAN puts the magnetic metals Cr, Fe and Co too low in energy beside many of their compounds, so one that has been made can seem unstable, most of all where that element is among its competing phases.", "r²SCAN can give a metal moments that are too large, or that the real one lacks, and can choose the wrong order."], "values": {"filled_shells": {"V 3d": {"electrons_per_atom": 3.9, "centre_eV": -1.72, "lower_mark_eV": -3.4, "upper_mark_eV": -0.4}, "Cr 3d": {"electrons_per_atom": 5.2, "centre_eV": -1.75, "lower_mark_eV": -3.2, "upper_mark_eV": -0.7}, "Al 3p": {"electrons_per_atom": 2.5, "centre_eV": -3.09, "lower_mark_eV": -6.4, "upper_mark_eV": -0.8}}, "states_at_the_fermi_level_per_eV_per_atom": 0.68, "mean_states_per_eV_per_atom_in_ranges_from_the_fermi_level": {"−1.5 to 0 eV": 1.26, "−0.3 to 0 eV": 0.66, "0 to 0.3 eV": 0.69, "0 to 1.5 eV": 0.65}, "shares_at_the_fermi_level_percent": {"V 3d": 66, "Cr 3d": 19, "Al 3p": 3, "the rest": 12}, "states_at_the_fermi_level_per_eV_per_atom_of_its_element": {"V 3d": 0.89, "Cr 3d": 0.39, "Al 3p": 0.12}}, "structure": {"cell": {"a": 3.033, "c": 8.77}, "sites": [["V", "1a", 0, 0, 0], ["V", "2g", 0, 0, 0.3162], ["Cr", "2h", 0.5, 0.5, 0.1678], ["Al", "1d", 0.5, 0.5, 0.5]], "relaxed_in": "r²SCAN", "starting_structure": "a calculated one from the Alexandria database"}, "ground_state": {"method": "r²SCAN", "program": "our DFT code", "energy_above_hull_meV_per_atom": 103, "magnetic_order": "antiferromagnetic"}, "notes_on_the_results": {"notes": ["Within 1.5 eV of the Fermi level the density of states, per eV and atom and averaged over about 0.1 eV, is highest (1.78) at −1.40 eV. It stays above half of that from −2.43 to −0.43 eV, which reaches beyond those 1.5 eV. Within 1.5 eV of the Fermi level it is lowest (0.39) at +0.40 eV."]}, "run_times": {"this_property": ["Our DFT code, r²SCAN single point with density of states (12 atoms, 432 k-points, 1,936-point k-mesh for the density of states, spin-polarised): 33 s on 16 vCPUs (AMD EPYC)."]}}